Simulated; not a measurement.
{"material": "amorphous Si₆₉Ba₃₁ oxynitride with 50% N", "nominal_atomic_percent": {"Ba": 13.18, "N": 28.74, "O": 28.74, "Si": 29.34}, "how_its_cells_were_made": "The learned potential PET-MAD-S 1.6 cooled 6 melts of about 100 atoms (starting temperature 3800 to 4200 K) at 84 to 93 K/ps, with its pressure corrected to DFT's, to 45% of their starting temperature, and then to 300 K in a few ps. VASP, in r²SCAN+rVV10 without spin, then relaxed each glass's atoms and volume at 0 K. Springs kept the hot anions from pairing. So fast a quench leaves more disorder than a real glass has, and the composition may really crystallise or unmix.", "cell": "Number 4 of 6. One cell's values scatter about the glass's.", "atoms_in_the_cell": {"Ba": 13, "N": 30, "O": 28, "Si": 30}, "structure": {"method": "A learned potential's quench, last relaxed in r²SCAN+rVV10 by our DFT code.", "cubic_cell_side_angstrom": 11.449, "positions_angstrom": {"Ba": [[4.34, 1.67, 5.65], [8.69, 8.94, 6.36], [0.61, 0.82, 6.88], [1.92, 9.07, 5.1], [3.62, 3.0, 9.2], [10.99, 4.87, 10.05], [1.1, 8.47, 0.83], [2.22, 2.8, 1.0], [8.26, 4.69, 4.26], [5.43, 6.6, 1.99], [10.23, 0.31, 10.41], [7.85, 8.59, 10.66], [7.06, 1.16, 2.22]], "N": [[5.24, 5.03, 11.33], [9.53, 6.84, 8.08], [4.37, 9.56, 3.17], [1.33, 7.1, 9.63], [7.01, 9.98, 1.91], [4.16, 6.51, 9.44], [1.68, 10.77, 2.09], [5.02, 2.26, 0.32], [9.12, 2.88, 2.05], [4.6, 10.08, 5.95], [2.86, 8.12, 7.42], [5.1, 8.71, 0.31], [7.04, 6.46, 9.3], [9.2, 5.41, 0.71], [8.09, 7.37, 2.37], [2.81, 0.59, 3.97], [6.81, 8.8, 4.45], [10.05, 6.65, 5.27], [4.47, 11.33, 1.47], [1.13, 3.07, 5.56], [7.64, 1.91, 8.52], [0.43, 2.06, 2.98], [4.99, 6.53, 6.93], [0.02, 11.08, 4.38], [8.73, 4.16, 8.63], [5.9, 4.21, 8.68], [0.19, 8.11, 7.03], [2.94, 0.92, 10.6], [5.07, 9.08, 8.7], [7.51, 3.32, 11.04]], "O": [[3.23, 11.18, 8.08], [3.73, 6.02, 4.4], [7.5, 5.46, 6.75], [9.22, 9.67, 3.53], [5.71, 0.19, 7.82], [10.03, 8.01, 0.42], [8.95, 0.7, 4.26], [7.98, 0.18, 6.57], [10.35, 1.88, 8.34], [2.26, 4.79, 10.69], [1.42, 3.24, 8.18], [6.8, 4.04, 1.82], [8.09, 10.62, 8.94], [10.99, 4.55, 3.84], [10.79, 6.82, 2.54], [2.05, 4.26, 3.27], [1.22, 6.56, 4.27], [5.14, 4.33, 5.96], [5.3, 11.08, 10.47], [11.17, 2.22, 0.36], [2.69, 5.01, 6.69], [8.93, 2.6, 6.17], [0.12, 5.26, 7.15], [0.88, 10.98, 9.27], [2.99, 9.7, 10.3], [6.74, 1.92, 4.81], [2.7, 6.58, 2.02], [10.08, 0.34, 2.02]], "Si": [[4.65, 9.53, 10.37], [2.43, 11.1, 9.62], [9.46, 6.9, 1.48], [8.09, 1.36, 5.45], [5.97, 3.62, 0.38], [2.4, 5.86, 3.39], [1.4, 7.86, 8.11], [4.43, 0.72, 11.41], [2.63, 6.16, 10.01], [10.52, 2.0, 1.84], [5.36, 9.82, 1.61], [7.78, 8.91, 3.0], [10.01, 11.09, 3.55], [3.98, 5.57, 5.94], [10.7, 6.68, 6.86], [1.17, 0.4, 3.36], [9.07, 2.66, 7.83], [4.3, 7.62, 8.09], [8.41, 4.0, 1.0], [5.33, 9.48, 4.6], [4.64, 10.38, 7.6], [3.28, 10.97, 2.67], [5.99, 5.13, 7.19], [5.66, 5.64, 9.85], [8.26, 5.83, 8.28], [1.26, 4.12, 6.85], [7.32, 0.3, 8.12], [11.05, 6.22, 4.03], [0.75, 3.42, 4.0], [7.35, 3.38, 9.36]]}}, "density": {"method": "The volume that VASP's r²SCAN+rVV10 gave after the learned potential's quench.", "known_error": "It was 4% from the measured density (root mean square) in 45 oxide glasses and dense films.", "g_per_cm3": 3.87}, "thermal_conductivity": {"method": "Calculated by the harmonic theory of Allen and Feldman, in r²SCAN+rVV10 without spin, by our plane-wave PAW DFT code. That relaxed the cell's atoms again at its volume, to 0.003 eV/Å, and found its force constants by perturbation theory, at 500 eV and Γ. They were interpolated to 4×4×4 wavevectors, with the long-ranged forces of the Born charges. A mode's diffusivity sums its couplings to the others by the heat flux, and we gave that sum's delta function a Gaussian's standard deviation of 1.4 meV, which is four spacings of the lower half of the modes. The modes have Bose–Einstein statistics, and the structure is frozen at every temperature. Anharmonicity, the long free paths of sound waves, any electrons' heat and a film's interfaces are left out.", "known_error": "It usually reads low, and it failed its check on films. For about 55 bulk oxide glasses at room temperature, it gave a median 0.8 of the measured value, and 0.65 to 1.1 for eight in ten. About a quarter of those were measured as diffusivities, which we multiplied by our own heat capacities. For 19 oxide and nitride films the median was 0.8 too, but that range was 0.5 to 1.6, and it predicted the changes between one laboratory's films no better than assuming none. In–Zn and In–Ga–Zn oxides read 0.45 to 0.75, and no oxide of Hf or Zr could be checked. Other temperatures are nearly unchecked, and the cold values can be much lower still, as Si₃N₄'s was at 100 K.", "at_300_k_w_per_m_k": 0.627, "along_x_y_and_z_at_300_k_w_per_m_k": [0.739, 0.518, 0.624], "by_temperature_w_per_m_k": {"100 K": 0.307, "150 K": 0.425, "200 K": 0.513, "250 K": 0.578, "300 K": 0.627, "400 K": 0.694, "500 K": 0.735, "600 K": 0.761}}, "dielectric_response": {"method": "Perturbation theory in r²SCAN+rVV10 by our DFT code, on a shifted 2×2×2 mesh, with the ions' part from the harmonic modes at Γ. One soft mode can dominate that part in a cell.", "known_error": "These weren't themselves checked against measurements. In 356 oxide cells both constants were a median 2% above those of a method in VASP, whose static constant erred by about 25% against measured oxides. That one was 1.6 to 1.8 times too high for five of nine films with much La or Zr, and only 0.4 to 0.6 of the four highest measured constants, those of Nb₂O₅, SrTa₂O₆, LaLuO₃ and a bismuth borate.", "electronic_dielectric_constant": 3.41, "static_dielectric_constant": 10.8, "mean_born_charges_e": {"Ba": 2.69, "N": -2.32, "O": -1.98, "Si": 3.0}}, "run_times": ["r²SCAN+rVV10 relaxation, perturbation theory with a field and Allen–Feldman sums in our DFT code (101 atoms): 498 s on 16 vCPUs (AMD EPYC)."]}